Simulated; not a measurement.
{"formula": "C11H18N8O3", "space_group": "Pmn2_1", "property": "Bader charges", "method": {"name": "r²SCAN+rVV10, with Bader's analysis of the density", "program": "our DFT code", "known_error": "In our tests on over 100 crystals, our DFT code's and VASP's mean charges of an element differed by 0.01 e in the median, and by about 0.3 e at most, in perchlorates, where our DFT code's match a calculation with all the electrons."}, "notes": ["Sites are numbered by element in the order of the structure's list, and are given only where an element's atoms differ by 0.05 e or more.", "A Bader charge is not an oxidation state: in a salt it's usually smaller, and in an alloy it also counts how the atoms share the space.", "Our own script averages the atoms' charges, and gives any maximum of the density on a bond between two like atoms of a non-metal or metalloid to those atoms.", "The remaining notes are on the crystal's structure and ground state.", "In a crystal of molecules, the gap in r²SCAN+rVV10 was typically 35 to 45% narrower than by G₀W₀ in our tests."], "values": {"mean_charges_e": {"C": 0.92, "H": 0.23, "O": -1.23, "N": -1.33}, "charges_of_unlike_sites_e": {"C1": 0.02, "C2": 0.04, "C3": -0.02, "C4": 2.02, "C5": 1.68, "C6": -0.04, "C7": 0.02, "C8": 1.69, "C9": 1.5, "H1": 0.03, "H2": 0.03, "H3": 0.49, "H4": 0.03, "H5": 0.03, "H6": 0.01, "H7": 0.03, "H8": 0.5, "H9": 0.52, "H10": 0.46, "N1": -1.3, "N2": -1.31, "N3": -1.36, "N4": -1.33, "N5": -1.33}, "mean_basin_volumes_Å3": {"C": 6.4, "H": 5.0, "O": 18.3, "N": 15.5}}, "structure": {"cell": {"a": 9.45, "b": 8.804, "c": 8.684}, "sites": [["C", "2a", 0, 0.0544, 0], ["C", "2a", 0, 0.0529, 0.1773], ["C", "2a", 0, 0.2087, 0.2529], ["C", "2a", 0, 0.2701, 0.7494], ["C", "2a", 0, 0.6542, 0.2763], ["C", "2a", 0, 0.8599, 0.771], ["C", "2a", 0, 0.8859, 0.9438], ["C", "4b", 0.1193, 0.5533, 0.0726], ["C", "4b", 0.134, 0.1259, 0.9388], ["H", "2a", 0, 0.1968, 0.3779], ["H", "2a", 0, 0.7376, 0.749], ["H", "4b", 0.0913, 0.7707, 0.451], ["H", "4b", 0.0938, 0.9073, 0.7156], ["H", "4b", 0.0931, -0.0113, 0.2136], ["H", "4b", 0.0939, 0.2741, 0.221], ["H", "4b", 0.0936, 0.8345, 0.9961], ["H", "4b", 0.1654, 0.443, 0.5535], ["H", "4b", 0.2162, 0.2675, 0.7697], ["H", "4b", 0.245, 0.4821, 0.8955], ["O", "2a", 0, 0.3595, 0.6411], ["O", "4b", 0.2497, 0.0982, 0.9949], ["N", "2a", 0, 0.515, 0.999], ["N", "2a", 0, 0.7215, 0.4144], ["N", "4b", 0.1236, 0.2178, 0.8119], ["N", "4b", 0.1261, 0.622, 0.2119], ["N", "4b", 0.2426, 0.5221, 1.0044]], "relaxed_in": "r²SCAN+rVV10", "starting_structure": "a measured one from the Crystallography Open Database"}, "ground_state": {"method": "r²SCAN+rVV10", "program": "our DFT code", "energy_above_hull_meV_per_atom": 86, "magnetic_order": "none"}, "notes_on_the_results": {"notes": ["The basins leave out 6% of the cell, where the density is under 0.001 electrons per bohr³."]}, "run_times": {"this_property": ["Our DFT code, r²SCAN+rVV10 single point with Bader charges (80 atoms, 54 k-points): 48 s on 16 vCPUs (Intel Xeon)."]}}